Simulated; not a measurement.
{"formula": "Ca2Al2Se5", "space_group": "P-3m1", "property": "relaxed structure and formation energy", "method": {"name": "r²SCAN+rVV10", "program": "dft", "known_error": "On layered crystals in our tests, it missed measured formation enthalpies by 0.08 eV per atom and volumes by 1.9% on average. Its competing phases and elements may have used any of our builds. Put on one zero, their energies agreed within 0.13 meV per atom in nine of ten, but about one magnetic run in fifty ended in another state."}, "notes": ["A learned potential took the relaxation's first steps, and DFT finished it. No distortion of lower symmetry was looked for, except any that an order of spins or orbitals brings, so the crystal may be unstable against one.", "The hull is built from a list of measured and predicted phases of these elements, in the same method. Most of those were relaxed by a learned potential and then loosely by DFT, which in a few left the potential's cell as it was.", "A label such as Se1 counts that element's sites, in the structure's order.", "The formation energy is relative to fcc Ca, fcc Al and trigonal Se.", "Our list of phases has no other structure of this formula, so none was compared.", "The gap in r²SCAN+rVV10 is typically 20 to 30% too narrow, by our tests."], "structure": {"cell": {"a": 4.006, "c": 16.669}, "sites": [["Ca", "2d", "1/3", "2/3", 0.1056], ["Al", "2d", "1/3", "2/3", 0.6582], ["Se", "1a", 0, 0, 0], ["Se", "2d", "1/3", "2/3", 0.4013], ["Se", "2d", "1/3", "2/3", 0.7949]], "relaxed_in": "r²SCAN+rVV10", "before_relaxation": {"source": "a guess, made by putting other elements into another crystal's structure, and relaxing or resizing it with learned potentials", "space_group": "P-3m1", "cell": {"a": 4.019, "c": 17.049}, "sites": [["Ca", "2d", "1/3", "2/3", 0.1042], ["Al", "2d", "1/3", "2/3", 0.6639], ["Se", "1a", 0, 0, 0], ["Se", "2d", "1/3", "2/3", 0.395], ["Se", "2d", "1/3", "2/3", 0.7977]]}}, "values": {"formation_energy_eV_per_atom": -1.524, "energy_above_hull_meV_per_atom": 85, "cohesive_energy_eV_per_atom": 4.35, "band_gap_eV": 1.34, "gap_is_direct": true, "least_direct_gap_eV": 1.34, "density_g_per_cm3": 3.79, "volume_Å3_per_atom": 25.74, "magnetic_order": "none", "dimensions_of_bonding": 2, "is_polar": false, "nearest_neighbours_Å": {"Al–Se": 2.28, "Ca–Se": 2.85}, "neighbours": {"Ca": "6 Se (3 at 2.85 and 3 at 2.91 Å) [CaSe₆ octahedron]", "Al": "4 Se (1 at 2.28 and 3 at 2.52 Å) [AlSe₄ tetrahedron, uneven bonds, angles 105 to 113°]", "Se1": "6 Ca at 2.91 Å", "Se2": "3 Al at 2.52 Å", "Se3": "1 Al at 2.28 Å and 3 Ca at 2.85 Å"}, "lowest_mixture_of_other_formulas": [{"formula": "CaAl2Se4", "space_group": "Fddd", "share_of_atoms": 0.778, "formation_energy_eV_per_atom": -1.4, "structure_is_from": "OQMD"}, {"formula": "CaSe", "space_group": "Fm-3m", "share_of_atoms": 0.222, "formation_energy_eV_per_atom": -2.337, "structure_is_from": "the Materials Project"}], "energy_above_that_mixture_meV_per_atom": 85}, "notes_on_the_results": {"notes": ["Through its 6 Se, Ca shares edges with 9 Ca, and corners with 3 Ca (Ca–Se–Ca 180°) and 3 Al. Through its 4 Se, Al shares corners with 3 Ca and 6 Al (Al–Se–Al 105°).", "The strongest bonds, judged by their lengths, form layers, and the shortest contact between those is Se–Se at 4.02 Å.", "No moments survive from a start with parallel spins.", "The band gap is direct, at Γ."]}, "run_times": {"relaxation_and_ground_state": ["The learned potential PET-MAD, first guess at the structure, which DFT may not use (9 atoms): 12 s on 4 vCPUs (AMD EPYC).", "r²SCAN+rVV10 single point (9 atoms, 72 k-points, spin-polarised): 13 s on 4 vCPUs (AMD EPYC).", "r²SCAN+rVV10 relaxation (9 atoms, 72 k-points, 7 steps): 19 s on 4 vCPUs (AMD EPYC).", "r²SCAN+rVV10 relaxation (9 atoms, 225 k-points, 2 steps): 4 s on 16 vCPUs (AMD EPYC).", "r²SCAN+rVV10 single point with band energies, 2 runs (9 atoms, 72 k-points): 7 s (bands at 4 k-points) and 18 s (bands at 59 k-points) on 4 vCPUs (AMD EPYC).", "Together these used 5.7 vCPU-minutes."]}}